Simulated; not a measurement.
{"formula": "Ti6IrPd", "space_group": "Pm-3", "property": "magnetic ground state among collinear orders", "method": {"name": "r²SCAN", "program": "dft", "known_error": "On metals with no moment on V to Ni or in an f shell in our tests, it told rightly whether a magnet has a net moment or is an antiferromagnet in 4 of 7, gave moments to 7 of 18 that have no magnetic order, and made weak magnets' moments several times too large. Its competing phases and elements may have used any of our builds. Put on one zero, their energies agreed within 0.13 meV per atom in nine of ten, but about one magnetic run in fifty ended in another state."}, "notes": ["The moments are spins alone, and a site's is that within a sphere whose radius is about 0.4 of its atom's shortest bond.", "The values with spin–orbit coupling rest on a further run, with no atom moved and the spins started along c. All the others leave it out.", "The polarisation is averaged over about 0.1 eV."], "caution": "Some of these results are doubtful; see the notes after them.", "structure": {"cell": {"a": 5.028}, "sites": [["Ti", "6f", 0.248, 0, 0.5], ["Ir", "1a", 0, 0, 0], ["Pd", "1b", 0.5, 0.5, 0.5]], "relaxed_in": "r²SCAN", "starting_structure": "a calculated one from the Open Quantum Materials Database"}, "values": {"magnetic_order": "ferrimagnetic", "kind_of_order_is_decided_in_this_method": true, "net_moment_μB_per_formula_unit": 0.85, "magnetisation_T": 0.078, "site_moments_μB": {"Ti": [0.36, -0.4]}, "spin_polarisation_at_fermi_level_percent": 3, "with_spin_orbit": {"sizes_of_spin_moments_μB": {"Ti": 0.37}, "net_spin_moment_μB_per_formula_unit": 0.82}, "without_it_on_the_same_k_points": {"sizes_of_spin_moments_μB": {"Ti": 0.37}, "net_spin_moment_μB_per_formula_unit": 0.82}, "list_of_orders": [{"order": "the ground state's order (spins opposed in none of the Ti–Ti pairs at 2.49 Å, none at 2.53 Å and 2/3 at 3.08 Å)", "energy_meV_per_magnetic_atom": -4.5}, {"order": "parallel spins", "energy_meV_per_magnetic_atom": 0}, {"order": "spins opposed in none of the Ti–Ti pairs at 2.49 Å, none at 2.53 Å and all at 3.08 Å (0.4 μB on only 2/3 of the Ti)", "energy_meV_per_magnetic_atom": 2.4}, {"order": "spins opposed in all of the Ti–Ti pairs at 2.49 Å, none at 2.53 Å and half at 3.08 Å", "energy_meV_per_magnetic_atom": 5.7}]}, "ground_state": {"method": "r²SCAN", "program": "dft", "energy_above_hull_meV_per_atom": 1}, "notes_on_the_results": {"notes": ["By their coarse meshes of k-points, the list's energies can be several meV off.", "Spins are parallel out to 2.53 Å, and opposed in 2/3 of the Ti–Ti pairs at 3.08 Å. DFT often gives a metal weak moments that the real one lacks, so this one's may not be real.", "This is the lowest state found from ten collinear starts. The list's distances and energies, per Ti, are from rougher runs with fewer k-points, on the structure relaxed from parallel spins. With the full k-points, and relaxed only where that promised a gain, this state lies 4.8 meV per Ti below parallel spins. Relaxing this order promised next to no gain, so its structure is the one to which the parallel start relaxed. The list leaves out further states, from +8.2 up."]}}